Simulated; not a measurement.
{"material": "P2₁ HfZrO₄(10-2) on P-6m2 WN(0001)", "what": "A dielectric film's permittivity, and the inverse capacitance of its ideal interface, calculated in r²SCAN+rVV10", "check_against_measurements": "The interface capacitance from this method failed its check against measurements, so it is only an ideal, abrupt interface's and shouldn't be taken for a real device's. On six measured capacitors it did worse than guessing, being about 60 m²/F too low for two of amorphous Al₂O₃, for which sapphire stood in, and from 7 too low to 9 too high for the others. The permittivities were far better than guessing, but also missed the bars that were set beforehand: the static one through a few crystals with soft modes, and the electronic one narrowly.", "cell": {"method": "Both lattices are from r²SCAN+rVV10 in VASP, and the electrode is strained to fit the film. This is the pair's smallest fit, whose faces needn't be those that would grow. The learned potential PET-MAD, with D3's dispersion, relaxed 32 placings and chose the endings and how the two lie. r²SCAN+rVV10 in our DFT code then relaxed the stack to 0.01 eV/Å, within any symmetry that it nearly had, and with the electrode's last 3 Å held where that potential left it. The DFT runs have no spin. It wasn't searched for unstable modes, and nothing tests whether the two would react.", "film": {"bulk_lattice_lengths_A": [5.039, 5.06, 5.247], "atoms": 120, "thickness_between_outer_atoms_A": 22.7, "plane_at_the_interface_before_relaxing": "2 O and 1 Zr and 1 Hf"}, "electrode": {"bulk_lattice_lengths_A": [2.845, 2.845, 2.888], "atoms": 64, "thickness_between_outer_atoms_A": 9.8, "plane_at_the_interface_before_relaxing": "8 W", "strain_in_the_plane": "+2.7% and −0.2%"}, "shortest_distance_across": "1.97 Å, from the electrode's W to the film's O"}, "warnings": ["The film is one ordered cell that stands in for an alloy, and its face is named on that cell's axes."], "definitions": "The permittivity is along the film's normal. For a film of thickness t, 1/C per area is t/(ε ε₀) plus this one interface's inverse capacitance, and a capacitor's other interface adds its own. t counts from where the film would begin if all its atoms had the density of its middle, and each Å by which that plane is moved into the film adds 11.29/ε m²/F. A negative value only means that the film acts thinner than t. The added oxide thickness is the same quantity in Å of SiO₂. The electrode's imperfect screening is included. A small part of that, the Fermi level's rise within its bands, was worked out from its levels outside the program. Here t counts from 1.49 Å above the electrode's highest atom. Our DFT code's own output counts t from the input's dielectric_boundary, midway between the two sides, and lacks that small part, so it prints another value.", "with_relaxed_ions": {"method": "r²SCAN+rVV10, on 5×3 k-points with 0.15 eV of Gaussian smearing. A charged sheet over the film draws in 3×10¹² electrons per cm², and the values come from a straight line through the potential's change in the film. The ions relax in its field, at 0 K, with the film free along its normal and in shear but clamped in its plane. Constant forces cancel those that the first relaxation left.", "program": "Our DFT code (PAW, 500 eV)", "known_error": "The permittivity was a median of 4% from measurements at room temperature, on 39 crystals, but four of the five measured above 30 came out 18 to 110% too high. The inverse capacitance failed its check, and in trials on about 40 stacks a thicker film, a tighter relaxation or an electrode's finer k-mesh moved it by up to 0.8 m²/F, but for one that then fell into another structure.", "errors_from_the_lines_bend_and_any_leak_alone": {"permittivity": 0.09, "inverse_capacitance_m2_per_F": 0.03}, "static_permittivity": 20.8, "inverse_interface_capacitance_m2_per_F": -0.1, "added_oxide_thickness_A": 0.0}, "with_frozen_ions": {"method": "r²SCAN+rVV10, on 5×3 k-points with 0.15 eV of Gaussian smearing. A charged sheet over the film draws in 3×10¹² electrons per cm², and the values come from a straight line through the potential's change in the film. The ions are frozen.", "program": "Our DFT code (PAW, 500 eV)", "known_error": "The permittivity was 5% too high on average, against 36 measured crystals. This inverse capacitance wasn't compared with measurements. A k-mesh twice as fine moved it by up to 0.3 m²/F on ten electrodes. VASP repeated it within 0.5 on five of the six stacks that had a value in both codes.", "errors_from_the_lines_bend_and_any_leak_alone": {"permittivity": 0.01, "inverse_capacitance_m2_per_F": 0.08}, "electronic_permittivity": 4.84, "inverse_interface_capacitance_m2_per_F": 0.4, "added_oxide_thickness_A": 0.1}, "bulk_crystal": {"method": "The dielectric response of the film's bulk crystal in r²SCAN+rVV10, along the film's normal, at 0 K and in a fixed cell", "program": "our DFT code", "known_error": "Against measurements, the electronic value was 5% too high on average (41 crystals). The static one was a median of 5% off (43), but up to 60% too high where a mode is soft, and over three times too high in rutile.", "pressure_at_this_lattice_GPa": 0.3, "static_permittivity": 20.7, "electronic_permittivity": 4.86}, "structure": {"about": "As relaxed above. The first 120 atoms are the film's.", "cell_in_the_plane_A": [[5.06, 0.0], [0.0, 11.362]], "symbols": "Hf O Zr O O O O O O Zr O Hf Hf O Zr O O O O O O Zr O Hf Hf O Zr O O O O O O Zr O Hf Hf O Zr O O O O O O Zr O Hf Hf O Zr O O O O O O Zr O Hf Hf O Zr O O O O O O Zr O Hf Hf O Zr O O O O O O Zr O Hf Hf O Zr O O O O O O Zr O Hf Hf O Zr O O O O O O Zr O Hf Hf O Zr O O O O O O Zr O Hf N W N W N W N W N W N W N W N W N W N W N W N W N W N W N W N W N W N W N W N W N W N W N W N W N W N W N W N W N W N W N W N W", "positions_A": "0.47 9.58 39.52; 1.59 8.22 40.35; 2.40 3.96 39.75; 1.38 2.41 40.40; 1.18 5.55 39.59; 3.66 5.70 39.41; 1.63 11.18 39.40; 4.19 11.25 39.30; 4.15 3.23 39.01; 0.30 1.52 38.96; 4.08 8.48 38.65; 2.40 7.17 38.85; 4.96 5.04 38.00; 1.60 3.65 37.91; 2.76 10.92 37.71; 1.53 9.05 37.84; 1.41 1.16 37.25; 3.92 1.26 37.04; 1.19 6.53 37.18; 3.71 6.59 36.98; 4.42 10.17 36.64; 4.97 8.22 36.62; 4.30 3.94 36.36; 2.60 2.73 36.31; 0.10 0.47 35.55; 1.89 10.71 35.62; 2.50 6.34 35.29; 1.82 4.44 35.29; 1.26 8.06 35.00; 3.78 8.14 34.79; 1.31 2.02 34.78; 3.83 2.13 34.60; 4.35 5.74 34.35; 5.06 3.83 34.34; 4.37 10.77 34.02; 2.54 9.66 34.04; 5.06 7.42 33.23; 1.80 6.28 33.25; 2.54 1.89 32.93; 1.84 11.34 32.94; 1.27 3.60 32.64; 3.80 3.69 32.46; 1.27 8.91 32.48; 3.81 9.01 32.30; 4.38 1.26 32.01; 5.07 10.71 31.99; 4.34 6.32 31.69; 2.53 5.18 31.70; 5.07 2.95 30.91; 1.82 1.81 30.91; 2.53 8.78 30.62; 1.84 6.86 30.59; 1.28 10.48 30.30; 3.81 10.58 30.13; 1.27 4.45 30.14; 3.80 4.55 29.97; 4.37 8.16 29.68; 5.06 6.25 29.66; 4.35 1.85 29.36; 2.54 0.71 29.36; 5.07 9.84 28.57; 1.82 8.70 28.58; 2.53 4.31 28.29; 1.84 2.40 28.26; 1.27 6.01 27.97; 3.80 6.11 27.79; 1.28 -0.02 27.81; 3.81 0.08 27.63; 4.36 3.69 27.35; 5.07 1.78 27.32; 4.34 8.75 27.03; 2.54 7.61 27.03; 5.07 5.38 26.25; 1.80 4.23 26.26; 2.53 11.20 25.95; 1.82 9.29 25.94; 1.28 1.53 25.65; 3.81 1.63 25.43; 1.28 6.87 25.49; 3.81 6.99 25.29; 4.33 10.57 24.98; 5.07 8.68 24.99; 4.33 4.29 24.71; 2.54 3.14 24.72; 5.06 0.89 23.88; 1.76 11.08 23.94; 2.54 6.73 23.61; 1.82 4.83 23.62; 1.29 8.40 23.33; 3.82 8.55 23.05; 1.25 2.42 23.21; 3.79 2.55 22.91; 4.33 6.11 22.65; 5.07 4.24 22.67; 4.26 11.26 22.31; 2.54 10.06 22.37; 0.05 7.82 21.55; 1.77 6.60 21.59; 2.44 2.29 21.32; 1.66 0.41 21.44; 1.23 3.94 21.02; 3.75 4.02 20.66; 1.29 9.32 20.89; 3.84 9.53 20.48; 3.82 1.42 20.02; 0.09 11.20 20.26; 4.30 6.75 20.04; 2.55 5.61 20.01; 4.96 3.41 19.13; 1.25 1.94 19.40; 2.64 9.15 18.86; 1.80 7.33 19.05; 1.39 10.73 18.75; 3.87 10.87 17.91; 1.25 4.79 18.64; 3.80 5.14 17.96; 4.07 8.23 17.74; 0.18 6.57 18.05; 3.85 2.52 17.73; 2.52 1.01 18.08; 0.43 2.52 6.00; 3.83 2.52 7.11; 0.48 2.52 8.66; 3.85 2.52 10.02; 0.47 2.51 11.42; 3.82 2.52 12.85; 0.39 2.56 14.23; 3.89 2.51 15.76; 0.43 5.36 6.00; 3.83 5.36 7.11; 0.48 5.36 8.66; 3.87 5.36 10.02; 0.48 5.38 11.45; 3.85 5.35 12.85; 0.34 5.30 14.33; 3.77 5.28 15.79; 2.96 3.94 6.00; 1.30 3.94 7.11; 3.01 3.94 8.66; 1.31 3.94 10.02; 2.98 3.94 11.43; 1.32 3.95 12.87; 2.99 3.91 14.27; 1.29 3.94 15.65; 0.43 8.20 6.00; 3.83 8.20 7.11; 0.48 8.20 8.66; 3.86 8.20 10.02; 0.48 8.20 11.43; 3.84 8.21 12.84; 0.37 8.22 14.25; 3.88 8.19 15.78; 2.96 6.78 6.00; 1.30 6.78 7.11; 3.01 6.78 8.66; 1.31 6.78 10.01; 2.96 6.78 11.42; 1.33 6.78 12.90; 3.08 6.78 14.20; 1.33 6.76 15.50; 0.43 11.04 6.00; 3.83 11.04 7.11; 0.48 11.04 8.66; 3.85 11.04 10.02; 0.47 11.04 11.40; 3.82 11.03 12.86; 0.39 11.04 14.20; 3.93 10.96 15.82; 2.96 9.62 6.00; 1.30 9.62 7.11; 3.01 9.62 8.66; 1.31 9.62 10.00; 2.97 9.63 11.43; 1.32 9.63 12.90; 3.09 9.62 14.30; 1.36 9.61 15.57; 2.96 1.10 6.00; 1.30 1.10 7.11; 3.01 1.10 8.66; 1.32 1.10 10.01; 2.97 1.10 11.45; 1.31 1.11 12.89; 3.11 1.07 14.29; 1.38 1.11 15.53"}, "run_times": ["structure search with the learned potential PET-MAD and D3 (184 atoms): 385 s on 16 vCPUs (Intel Xeon).", "r²SCAN+rVV10 relaxation of the stack in our DFT code (184 atoms): 828 s on 32 vCPUs (AMD EPYC).", "r²SCAN+rVV10 gating of the stack with frozen ions in our DFT code (184 atoms): 844 s on 32 vCPUs (AMD EPYC).", "r²SCAN+rVV10 gating of the stack with relaxed ions in our DFT code (184 atoms): 5,739 s on 60 vCPUs (Intel Xeon).", "r²SCAN+rVV10 dielectric response of the bulk crystal in our DFT code (12 atoms): 72 s on 16 vCPUs (AMD EPYC)."]}